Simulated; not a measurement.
{"formula": "Sr3Ca2Sb3", "space_group": "P6_3/mcm", "property": "Mössbauer parameters", "of": {"nucleus": "121Sb"}, "method": {"name": "r²SCAN+rVV10", "program": "dft", "known_error": "In our tests its isomer shifts missed 16 measured ones by 0.5 mm/s on average, and its quadrupole couplings missed 83 measured ones of various elements, three of them Sb's, by 10% in the median."}, "notes": ["The parameters are for atoms at rest. Velocities are for the γ ray of 37.13 keV. The coupling is eQVzz, for the ground level's tabulated quadrupole moment Q of −543 mb (Stone, IAEA, INDC(NDS)-0833, 2021).", "The hyperfine field rests on the calculated magnetic order, leaves out its orbital and dipolar parts, and isn't given as a value. At Sb in Pd₂MnSb it was 15% too large (Phys. Rev. C 13, OSTI 7362589).", "The isomer shift is against InSb, from the density at the nucleus by a straight line that is fitted to the measured shifts of 16 sites. In our tests that line put InSb itself at +0.47 mm/s, and not at zero. How well it ranks similar crystals hasn't been tested.", "Spin–orbit coupling is left out, which can move the gradients at and beside Sb. In our tests it moved some heavy elements' by next to nothing, and Bi's in Bi₂Se₃ by over half.", "The gradients are those of the magnetic state, whose order, uneven filling of the orbitals or slight distortion can give a site a gradient or an asymmetry that the structure's symmetry forbids."], "caution": "The crystal's structure or ground state is in some doubt; see the notes after the results.", "values": {"sites": {"Sb": {"isomer_shift_mm_per_s": 1.32, "quadrupole_coupling_mm_per_s": 3.76, "Vzz_1e21_V_per_m2": -8.57, "asymmetry": 0.16, "Vzz_axis": "at right angles to c (towards a neighbouring Sr)", "contact_hyperfine_field_T": null}}}, "structure": {"cell": {"a": 9.364, "c": 7.085}, "sites": [["Sr", "6g", 0.2536, 0, 0.25], ["Ca", "4d", "1/3", "2/3", 0], ["Sb", "6g", 0.6075, 0, 0.25]], "relaxed_in": "r²SCAN+rVV10", "starting_structure": "a calculated one from the Alexandria database"}, "ground_state": {"method": "r²SCAN+rVV10", "program": "dft", "energy_above_hull_meV_per_atom": 15, "magnetic_order": "ferromagnetic", "kind_of_order_is_decided_in_this_method": false}, "notes_on_the_results": {"notes": ["At Sb the calculation gives a contact hyperfine field of +2.6 T, counted as positive along the crystal's net spin moment.", "By Löwdin's projections, Sb's valence shell holds 1.50 s and 4.08 p electrons, of which the p orbital along the axis of Vzz holds 1.39 electrons, and the two across it 1.35 each on average. These counts move charge from anions to cations, so they compare only between sites with like neighbours, and to about 0.03 electron. In our tests an imbalance of under 0.2 electron followed the gradient poorly. In a few test crystals an s electron was worth about −19 mm/s of shift, and a p electron +1.", "The remaining notes are on the crystal's structure and ground state.", "The magnetic order is undecided, since a rougher run with opposed spins, which are slight within the atomic spheres, ended near or below parallel spins and wasn't followed up. DFT often gives a metal weak moments that the real one lacks, so this one's may not be real.", "The ground state's bands, in r²SCAN+rVV10, touch or overlap only slightly, and that functional can close a real gap."]}, "run_times": {"this_property": ["r²SCAN+rVV10 single point with electric field gradients, 2 runs (16 atoms, spin-polarised): 57 s (189 k-points) and 66 s (441 k-points) on 16 vCPUs (AMD EPYC).", "r²SCAN+rVV10 single point (16 atoms, 189 k-points, spin-polarised): 57 s on 16 vCPUs (AMD EPYC).", "Together these used 48 vCPU-minutes."]}}